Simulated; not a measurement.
{"material": "ZrO2 with Sc on 12.5% of the cation sites and compensating vacancies on 3.12% of the O sites, as a (001) film at -2% biaxial strain", "wanted": "its permittivity, stiffness and piezoelectric constants", "series": ["ZrO2 with 2n Sc on cation sites and n anion vacancies, in a cell of 32 formula units, as a (001) film at -2% strain: the number n changes", "Fluorite oxides with 4 Sc on cation sites and 2 anion vacancies, in a cell of 32 formula units, as a (001) film at -2% strain: the host changes", "ZrO2 with 4 X on cation sites and 2 anion vacancies, in a cell of 32 formula units, as a (001) film at -2% strain: the element X changes", "ZrO2 with 4 Sc on cation sites and 2 anion vacancies, in a cell of 32 formula units, as a (001) film: the strain changes"], "method": "Plane-wave PAW DFT in our DFT code, at 0 K, in a neutral periodic cell of 32 formula units, Zr28Sc4O62, with a smooth cutoff centred at 570 eV (510 in HSE06). Structures were searched with the learned potential PET-MAD, and relaxed on the forces of r²SCAN+rVV10. The cations are in one fixed quasi-random arrangement. Vacancies and guest anions are on the lowest sites that a search of each stress-free phase found. The search for the tetragonal phase leans against forms in which Hf and Zr lose their eighth bond, so such a form can lie lower. The film is a bulk cell with no surfaces, whose plane is held at this strain from the same composition's stress-free polar phase (positive is tensile). It can stretch and shear out of that plane. The other phases are clamped to that plane, each in the lowest of the orientations that fit it best. One that wasn't found may last in an orientation that fits less well. Values in r²SCAN, PBEsol and LDA are each relaxed again in that functional, on its own lattice. Gaps are between the last filled and the first empty level on four k-points that include Γ, after a search for lower electronic states, and HSE06's are on the r²SCAN+rVV10 structures. Optical permittivities and Born charges are by perturbation theory, on k-points that our DFT code refines. The ions' harmonic response, the stiffness and the Berry phases are by finite differences on the k-point (¼, ¼, ¼).", "definitions": "Permittivities are relative and at fixed strain, stiffnesses are at fixed field, and piezoelectric constants are the proper ones. All are those of one domain, with no part from moving walls, hopping defects or a change of phase. Axes 1, 2 and 3 are x, y and z, which lie along or near each cell's a, b and c. In the polar phase a is the long axis, and c points along the polarisation as counted from the fluorite structure. The tetragonal phase has a cell like the fluorite's, and its fourfold axis is that of its largest shift, which is usually a. d33f is along the normal of the film, with the plane across it clamped. A mean is a third of the trace. Stiffnesses are the slopes of the stress in the strained state, and C13 is that of σ3. The effective polar frequency is that at which one vibration with all the Born charges' strength would give the ions' part of the permittivity. The shifts are means along axis 3, for a field or a strain along it, and linearity is tested only there. Coordinations are Hoppe's effective ones.", "known_errors": ["Mean errors of r²SCAN+rVV10 against measurements at room temperature, with marks that were set beforehand: monoclinic and polar fluorites' static permittivity, 17% on 4 values (mark 25%); bulk yttria-stabilised zirconia's static permittivity, 21% on 4 values (mark 20%) and 44% on 1 change with doping, which misses; doped tetragonal and cubic films' static permittivity, 41% on 6 values (mark 25%), which misses; yttria-stabilised zirconia's optical permittivity, 9% on 1 value (mark 10%).", "For HfO2 and its alloys alone, the sizes were off by these amounts: static permittivity −31 to +145% (8 values).", "For ZrO2 and its alloys alone, the sizes were off by these amounts: static permittivity −11 to +27% (6 values); optical permittivity +9% (1 value).", "Laboratories differ by up to about half on these permittivities. Stiffnesses, piezoelectric constants, strained films and uncompensated vacancies weren't checked against measurements.", "Against denser k-meshes, in one or two doped cells, the semilocal permittivities, stiffnesses and e33 moved by 0.2% at most, and the shears' e by under 2%, but the one k-point splits tetragonal HfO2's two equal principal values by up to 6%.", "In 16 polar cells VASP, along our DFT code's patterns of shifts, differed on average by 2.9% in the ions' part of ε33, 3.7% in e33 and 0.6% in C33.", "In 3 doped hafnias, the standard deviation between two or three quasi-random arrangements was 0 to 2% in the monoclinic phase's mean static permittivity, 1 to 5% in the polar one's, 18 to 39% in the tetragonal one's and 7 to 43% in e33.", "In 5 doped zirconias, the standard deviation between two or three quasi-random arrangements was 0 to 1% in the monoclinic phase's mean static permittivity, 1 to 10% in the polar one's, 2 to 7% in the tetragonal one's and 3 to 32% in e33."], "doubts": ["Some of these results are doubtful; see the notes after them."], "phases": {"polar orthorhombic (Pca2₁)": {"mean_static_permittivity": {"r²SCAN+rVV10": 35.9, "r²SCAN": 31.9, "PBEsol": 37.2}, "static_permittivity_normal_to_the_film": {"r²SCAN+rVV10": 60.3, "r²SCAN": 47.9, "PBEsol": 60.7}, "static_permittivity_11_22_33": {"r²SCAN+rVV10": [21.3, 26.3, 60.3], "r²SCAN": [21.6, 26.3, 47.9], "PBEsol": [22.6, 28.3, 60.7]}, "mean_optical_permittivity": {"r²SCAN+rVV10": 4.96, "r²SCAN": 4.94, "PBEsol": 5.41}, "e33_C_per_m2": {"r²SCAN+rVV10": 2.06, "r²SCAN": 1.6, "PBEsol": 1.98}, "e31_C_per_m2": {"r²SCAN+rVV10": 4.15, "r²SCAN": 2.52, "PBEsol": 4.1}, "e32_C_per_m2": {"r²SCAN+rVV10": -2.46, "r²SCAN": -1.91, "PBEsol": -2.15}, "e15_C_per_m2": {"r²SCAN+rVV10": 0.52, "r²SCAN": 0.41, "PBEsol": 0.52}, "e24_C_per_m2": {"r²SCAN+rVV10": 1.26, "r²SCAN": 1.13, "PBEsol": 1.33}, "d33f_pm_per_V": {"r²SCAN+rVV10": 6.01, "r²SCAN": 3.91, "PBEsol": 6.06}, "C11_C22_C33_GPa": {"r²SCAN+rVV10": [343, 422, 429], "r²SCAN": [340, 415, 418], "PBEsol": [330, 408, 413]}, "C23_C13_C12_GPa": {"r²SCAN+rVV10": [166, 96, 200], "r²SCAN": [159, 91, 185], "PBEsol": [160, 97, 191]}, "C44_C55_C66_GPa": {"r²SCAN+rVV10": [62, 55, 98], "r²SCAN": [65, 58, 97], "PBEsol": [56, 53, 92]}, "gap_eV": {"r²SCAN+rVV10": 4.13, "r²SCAN": 4.13, "PBEsol": 3.64, "HSE06": 5.27}, "lattice_constants_A": {"r²SCAN+rVV10": [5.127, 4.963, 5.162], "r²SCAN": [5.146, 4.972, 5.173], "PBEsol": [5.114, 4.952, 5.151]}, "no_value": {"LDA": "It relaxed to a structure nearer to the tetragonal phase. It ended 0.16 Å rms from the pure tetragonal phase, with 0 atoms over 0.7 Å from its sites, and 12% of the way to the polar phase."}, "what_explains_them_in_r²SCAN+rVV10": {"angles_deg": [89.9, 89.6, 90.0], "volume_per_cation_site_A3": 32.84, "density_g_per_cm3": 5.888, "by_element": {"Sc": {"coordination": 6.3, "bond_A": 2.122, "bader_charge_e": 2.12, "mean_born_charge_e": 3.96, "shift_against_O_pm_per_MV_per_cm": 12.44, "shift_against_O_pm_per_percent_of_strain": 1.1}, "Zr": {"coordination": 6.6, "bond_A": 2.127, "bader_charge_e": 2.68, "mean_born_charge_e": 5.34, "shift_against_O_pm_per_MV_per_cm": 11.39, "shift_against_O_pm_per_percent_of_strain": 0.86}, "O": {"coordination": 3.5, "bond_A": 2.128, "bader_charge_e": -1.35, "mean_born_charge_e": -2.67}}, "mean_stress_in_the_plane_GPa": -9.1, "anions'_mean_polar_shift_A": 0.198, "vacancies'_and_guest_anions'_sites": [{"what": "anion vacancy", "bonded_sites": ["Sc", "Zr", "Zr"], "nearest_dopant_A": 2.0, "nearest_vacancy_A": 5.7}, {"what": "anion vacancy", "bonded_sites": ["Sc", "Zr", "Zr"], "nearest_dopant_A": 2.2, "nearest_vacancy_A": 5.7}], "effective_polar_frequency_per_cm": 245, "ions'_part_of_the_permittivity_33": {"linear": 55.2, "between fields of ±1 MV/cm": 244.1}, "with_the_ions_clamped": {"e33_C_per_m2": 0.52, "C33_GPa": 470}, "ions'_part_of_e33_C_per_m2": {"linear": 1.54, "between strains of ±0.5%": 1.53}}}, "tetragonal (P4₂/nmc)": {"orientation": "It has its fourfold axis along the film's normal.", "mean_static_permittivity": {"r²SCAN+rVV10": 35.6, "r²SCAN": 38.2, "PBEsol": 38.2, "LDA": 32.2}, "static_permittivity_normal_to_the_film": {"r²SCAN+rVV10": 20.6, "r²SCAN": 20.6, "PBEsol": 22.2, "LDA": 22.6}, "static_permittivity's_principal_values": {"r²SCAN+rVV10": [20.6, 38.7, 47.5], "r²SCAN": [20.6, 40.0, 54.1], "PBEsol": [22.2, 40.8, 51.7], "LDA": [22.6, 35.0, 38.9]}, "mean_optical_permittivity": {"r²SCAN+rVV10": 5.02, "r²SCAN": 4.98, "PBEsol": 5.48, "LDA": 5.5}, "gap_eV": {"r²SCAN+rVV10": 4.43, "r²SCAN": 4.49, "PBEsol": 3.87, "LDA": 3.81, "HSE06": 5.56}, "lattice_constants_A": {"r²SCAN+rVV10": [5.127, 4.963, 5.17], "r²SCAN": [5.146, 4.972, 5.198], "PBEsol": [5.114, 4.952, 5.152], "LDA": [5.045, 4.924, 5.088]}, "share_of_Hf_and_Zr_with_eight_bonds_of_those_that_vacancies_allow": {"r²SCAN+rVV10": 1.0, "r²SCAN": 0.95, "PBEsol": 1.0, "LDA": 1.0}, "what_explains_them_in_r²SCAN+rVV10": {"angles_deg": [89.6, 89.8, 90.0], "volume_per_cation_site_A3": 32.89, "density_g_per_cm3": 5.879, "by_element": {"Sc": {"coordination": 6.3, "bond_A": 2.144, "bader_charge_e": 2.12, "mean_born_charge_e": 3.97, "shift_against_O_pm_per_MV_per_cm": 0.68}, "Zr": {"coordination": 6.8, "bond_A": 2.152, "bader_charge_e": 2.69, "mean_born_charge_e": 5.4, "shift_against_O_pm_per_MV_per_cm": 0.57}, "O": {"coordination": 3.5, "bond_A": 2.151, "bader_charge_e": -1.35, "mean_born_charge_e": -2.7}}, "mean_stress_in_the_plane_GPa": -3.4, "anions'_mean_tetragonal_shift_along_a_b_c_A": [0.0, 0.0, 0.21], "vacancies'_and_guest_anions'_sites": [{"what": "anion vacancy", "bonded_sites": ["Sc", "Zr", "Zr", "Zr"], "nearest_dopant_A": 2.1, "nearest_vacancy_A": 5.6}, {"what": "anion vacancy", "bonded_sites": ["Sc", "Sc", "Zr", "Zr"], "nearest_dopant_A": 2.0, "nearest_vacancy_A": 5.6}], "effective_polar_frequency_per_cm": 247, "ions'_part_of_the_permittivity_33": {"linear": 15.8, "between fields of ±1 MV/cm": 15.8}}}, "monoclinic (P2₁/c)": {"orientation": "It has its long axis (when stress-free) along the film's normal and its twofold axis in the film's plane.", "mean_static_permittivity": {"r²SCAN+rVV10": 18.0, "r²SCAN": 18.3, "PBEsol": 18.8, "LDA": 17.8}, "static_permittivity_normal_to_the_film": {"r²SCAN+rVV10": 16.1, "r²SCAN": 16.3, "PBEsol": 16.7, "LDA": 15.8}, "static_permittivity's_principal_values": {"r²SCAN+rVV10": [15.7, 18.9, 19.4], "r²SCAN": [15.9, 19.4, 19.7], "PBEsol": [16.4, 19.7, 20.3], "LDA": [15.6, 18.4, 19.3]}, "mean_optical_permittivity": {"r²SCAN+rVV10": 4.79, "r²SCAN": 4.76, "PBEsol": 5.21, "LDA": 5.2}, "gap_eV": {"r²SCAN+rVV10": 3.96, "r²SCAN": 3.99, "PBEsol": 3.54, "LDA": 3.48, "HSE06": 5.09}, "lattice_constants_A": {"r²SCAN+rVV10": [5.127, 4.963, 5.381], "r²SCAN": [5.146, 4.972, 5.407], "PBEsol": [5.114, 4.952, 5.381], "LDA": [5.045, 4.924, 5.351]}, "what_explains_them_in_r²SCAN+rVV10": {"angles_deg": [97.9, 90.0, 90.0], "volume_per_cation_site_A3": 33.9, "density_g_per_cm3": 5.703, "by_element": {"Sc": {"coordination": 6.1, "bond_A": 2.101, "bader_charge_e": 2.1, "mean_born_charge_e": 3.92, "shift_against_O_pm_per_MV_per_cm": 0.52}, "Zr": {"coordination": 6.5, "bond_A": 2.114, "bader_charge_e": 2.67, "mean_born_charge_e": 5.25, "shift_against_O_pm_per_MV_per_cm": 0.45}, "O": {"coordination": 3.4, "bond_A": 2.113, "bader_charge_e": -1.34, "mean_born_charge_e": -2.62}}, "mean_stress_in_the_plane_GPa": -10.1, "vacancies'_and_guest_anions'_sites": [{"what": "anion vacancy", "bonded_sites": ["Sc", "Zr", "Zr"], "nearest_dopant_A": 2.0, "nearest_vacancy_A": 3.9}, {"what": "anion vacancy", "bonded_sites": ["Sc", "Zr", "Zr"], "nearest_dopant_A": 2.0, "nearest_vacancy_A": 3.9}], "effective_polar_frequency_per_cm": 370, "ions'_part_of_the_permittivity_33": {"linear": 11.4, "between fields of ±1 MV/cm": 11.4}}}}, "changes": {"from": "ZrO2 with Sc on 12.5% of the cation sites and compensating vacancies on 3.12% of the O sites, as a (001) film at 0% biaxial strain", "the polar phase's static permittivity normal to the film": {"r²SCAN+rVV10": 15.0, "r²SCAN": 8.2, "PBEsol": 16.3, "methods_agree_on_the_sign": "yes", "note": "In at least one method the other case's polar cell is far from its pure phase."}, "the polar phase's e33, in C/m²": {"r²SCAN+rVV10": 2.4, "r²SCAN": 2.15, "PBEsol": 2.44, "methods_agree_on_the_sign": "yes", "note": "In at least one method the other case's polar cell is far from its pure phase."}, "the polar phase's d33 with its plane clamped, in pm/V": {"r²SCAN+rVV10": 6.62, "r²SCAN": 5.21, "PBEsol": 7.05, "methods_agree_on_the_sign": "yes", "note": "In at least one method the other case's polar cell is far from its pure phase."}, "the monoclinic phase's static permittivity normal to the film, with its long axis (when stress-free) along the film's normal and its twofold axis in the film's plane": {"r²SCAN+rVV10": -0.3, "r²SCAN": -0.6, "PBEsol": -0.5, "LDA": -0.3, "methods_agree_on_the_sign": "yes"}}, "r²SCAN+rVV10_structure_of_the_polar_phase": {"cell_A": [[10.254, 0.0, 0.0], [0.0, 9.926, 0.0], [0.071, 0.022, 10.324]], "fractional_positions": {"Sc": "0.9801 0.9976 0.0031; 0.7665 0.4883 0.7309; 0.4873 0.4871 0.5051; 0.5140 0.2685 0.2683", "Zr": "0.9831 0.9906 0.5068; 0.0068 0.7612 0.7573; 0.0159 0.7626 0.2557; 0.9883 0.5003 0.0005; 0.9893 0.4955 0.4975; 0.0145 0.2625 0.7539; 0.0153 0.2544 0.2506; 0.7498 0.9918 0.7508; 0.7637 0.9923 0.2558; 0.7500 0.7594 0.0058; 0.7329 0.7538 0.4993; 0.7636 0.4856 0.2510; 0.7628 0.2593 0.9848; 0.7368 0.2580 0.5014; 0.4859 0.9752 0.9734; 0.4881 0.0013 0.4913; 0.4886 0.7471 0.7246; 0.5125 0.7541 0.2461; 0.4908 0.4817 0.0095; 0.5148 0.2609 0.7547; 0.2536 0.9978 0.7451; 0.2702 0.9958 0.2456; 0.2316 0.7585 0.0040; 0.2344 0.7593 0.4996; 0.2694 0.4892 0.7588; 0.2689 0.4898 0.2560; 0.2355 0.2580 0.0095; 0.2352 0.2619 0.5030", "O": "0.8574 0.8815 0.8792; 0.8752 0.8561 0.6316; 0.8674 0.8557 0.3804; 0.8816 0.8563 0.1290; 0.8750 0.6314 0.8452; 0.8289 0.5947 0.5713; 0.9300 0.5910 0.3234; 0.8196 0.5899 0.0831; 0.8753 0.3784 0.8671; 0.8868 0.3582 0.6213; 0.8670 0.3528 0.3712; 0.8944 0.3602 0.1186; 0.8976 0.1261 0.8483; 0.8229 0.0958 0.5927; 0.9272 0.0947 0.3398; 0.8198 0.1075 0.1005; 0.6131 0.8363 0.8616; 0.6264 0.8878 0.6185; 0.6133 0.8865 0.3694; 0.6333 0.9084 0.1118; 0.5928 0.6343 0.6023; 0.6813 0.6559 0.3247; 0.5813 0.6481 0.0771; 0.6265 0.3925 0.8740; 0.6348 0.3799 0.6275; 0.6207 0.3980 0.3802; 0.6378 0.3572 0.1228; 0.6429 0.1186 0.8880; 0.5798 0.1431 0.6005; 0.6695 0.1467 0.3445; 0.3546 0.8544 0.8650; 0.3783 0.8659 0.6119; 0.3641 0.8570 0.3658; 0.3868 0.8516 0.1131; 0.4372 0.5898 0.8396; 0.3362 0.6127 0.6038; 0.4292 0.5978 0.3360; 0.3236 0.5927 0.0818; 0.3714 0.3507 0.8829; 0.3825 0.3551 0.6342; 0.3681 0.3601 0.3850; 0.3861 0.3536 0.1346; 0.4244 0.0838 0.8088; 0.3192 0.0952 0.5683; 0.4310 0.0954 0.3224; 0.3529 0.0982 0.0682; 0.1071 0.8954 0.8747; 0.1282 0.8914 0.6250; 0.1173 0.8974 0.3776; 0.1375 0.8939 0.1272; 0.1605 0.6453 0.8384; 0.0727 0.6568 0.5843; 0.1765 0.6532 0.3350; 0.0677 0.6618 0.0823; 0.1200 0.3923 0.8791; 0.1367 0.3999 0.6274; 0.1167 0.3906 0.3748; 0.1364 0.3985 0.1264; 0.1738 0.1564 0.8337; 0.0723 0.1540 0.5873; 0.1826 0.1584 0.3258; 0.0815 0.1510 0.0846"}}, "notes_on_the_results": {"doubts": ["In every method the polar cell lies 28 to 31% of the way from the pure phase to the tetragonal phase, so its piezoelectric constants can be far from an undistorted one's.", "The polar phase's ions don't respond linearly to fields of ±1 MV/cm in r²SCAN+rVV10, so its linear values may hold only for much smaller ones."]}, "run_times": ["one phase's search with PET-MAD, and its r²SCAN+rVV10 relaxations in our DFT code, 3 runs (94 atoms): 1,058 to 1,535 s each on 4 vCPUs (AMD EPYC).", "one phase's search with PET-MAD, and its r²SCAN+rVV10 relaxations in our DFT code, 3 runs (94 atoms): 1,934 to 2,224 s each on 8 vCPUs (AMD EPYC).", "one phase's r²SCAN+rVV10 relaxations in our DFT code as a clamped film, with starts and steps from PET-MAD, 3 runs (94 atoms): 258 to 608 s each on 8 vCPUs (AMD EPYC, Intel Xeon).", "r²SCAN+rVV10 relaxations and responses to fields and strains, for 3 phases, in our DFT code (94 atoms): 2,159 s on 16 vCPUs (AMD EPYC).", "the phases relaxed again in r²SCAN, in our DFT code, with steps from PET-MAD (94 atoms): 303 s on 8 vCPUs (Intel Xeon).", "r²SCAN relaxations and responses to fields and strains, for 3 phases, in our DFT code (94 atoms): 4,561 s on 16 vCPUs (Intel Xeon).", "the phases relaxed again in PBEsol, in our DFT code, with steps from PET-MAD (94 atoms): 221 s on 8 vCPUs (Intel Xeon).", "PBEsol relaxations and responses to fields and strains, for 3 phases, in our DFT code (94 atoms): 976 s on 16 vCPUs (AMD EPYC).", "the phases relaxed again in LDA, in our DFT code, with steps from PET-MAD (94 atoms): 331 s on 8 vCPUs (Intel Xeon).", "LDA relaxations and responses to fields and strains, for 2 phases, in our DFT code (94 atoms): 1,953 s on 16 vCPUs (Intel Xeon).", "HSE06 single points in our DFT code, with a search for lower electronic states (94 atoms): 23 s on one H100."]}